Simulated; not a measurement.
{"formula": "SnI2", "space_group": "C2/m", "property": "large polarons", "method": {"name": "r²SCAN+rVV10, by Fröhlich's model and Feynman's solution of it, from the band masses, the Born charges and the vibrations at Γ, with the response to a field in r²SCAN", "program": "dft", "known_error": "In our tests on six simple semiconductors and halides, the electrons' coupling lay within 20% of the value that follows from measurements in five (listed by Devreese, arXiv:cond-mat/0004497) and was half of it in CuCl (whose measured phonon we took from memory), and holes, edges of d or f bands and compounds of Pb, Bi or Po weren't tested."}, "notes": ["Spin–orbit coupling is left out. Where an edge is made of the levels of Sn or I, other than s levels, it can change that carrier's mass severalfold, and the other values change with the mass.", "Masses are in electron masses, at the polar phonons' energy from each band edge, and α is the Fröhlich coupling. The model leaves out short-range forces, which can trap a carrier whatever its α.", "Here k is in the reciprocal vectors of the cell that is given.", "The remaining notes are on the crystal's structure and ground state.", "The gap of a halide in r²SCAN+rVV10 is typically 25 to 35% too narrow, by our tests.", "With spin–orbit coupling a gap in r²SCAN+rVV10 is usually too narrow, so it needn't be nearer the real one than the gap without."], "caution": "Some of these results are doubtful; see the notes after them.", "values": {"electron_frohlich_coupling": null, "electron_polaron_binding_meV": null, "electron_polaron_mass_m_e": null, "hole_frohlich_coupling": null, "hole_polaron_binding_meV": null, "hole_polaron_mass_m_e": null, "mean_longitudinal_polar_phonon_meV": null}, "structure": {"cell": {"a": 14.224, "b": 4.447, "c": 10.924, "beta": 92.15}, "sites": [["Sn", "2a", 0, 0, 0], ["Sn", "4i", 0.267, 0, 0.308], ["I", "4i", 0.0787, 0, 0.7308], ["I", "4i", 0.3528, 0, 0.9224], ["I", "4i", 0.3604, 0, 0.5609]], "relaxed_in": "r²SCAN+rVV10", "starting_structure": "a calculated one from the Materials Project"}, "ground_state": {"method": "r²SCAN+rVV10", "program": "dft", "energy_above_hull_meV_per_atom": 0, "magnetic_order": "none"}, "notes_on_the_results": {"notes": ["A polar vibration is so soft that the coupling depends on small errors in the forces. The lowest polar one lies at 18 cm⁻¹, and its kinetic energy is 50% Sn and 50% I. Adding (2.5 meV)² to the square of each vibration's energy changes the coupling by more than our limit of 8%.", "ε∞ is 7.42 and ε₀ is too large to be sure of, and 1/ε∞ − 1/ε₀, as a mean over directions, is 0.114. The longitudinal polar modes that screen most lie between 7 and 17 meV. Of all this, only ε∞ counts as a value.", "Electrons, at the zone-boundary point k = (1, 0, −0.5): the conductivity mass is 0.37, and α uses ⟨√m⟩² = 0.40. Summed over the polar modes, α is 2.36, and with a mean phonon of 13 meV the length √(ħ/2mω) is 26.6 Å. The polaron is bound by 32.6 meV, and its mass is 0.63. With the band's anisotropy, the coupling is taken to add to the polaron's mass as α = 2.64 would in a round band. By direction and band, the masses run from about 0.22 to 0.81 or more, so one mass stands for them only roughly. None of these numbers for the electrons counts as a value, since they rest on that soft vibration.", "Holes, at a point near k = (0, 0.22, 0.5): the conductivity mass is 0.57, and α uses ⟨√m⟩² = 0.58. Summed over the polar modes, α is 2.84, and with a mean phonon of 13 meV the length √(ħ/2mω) is 22.1 Å. The polaron is bound by 39.6 meV, and its mass is 1.0. Another valley at the zone-boundary point k = (1, 0, 0), 0.07 eV further from the gap, is left out. None of these numbers for the holes counts as a value, since they rest on that soft vibration.", "The lowest vibration at Γ, at 18 cm⁻¹, is too near zero to tell whether the crystal would distort."]}, "run_times": {"this_property": ["r²SCAN+rVV10 finite-difference Γ-point phonons with their ground state (9 atoms, 48 k-points): 70 s on 16 vCPUs (AMD EPYC).", "r²SCAN DFPT permittivity and Born charges with their ground state (9 atoms, 48 k-points, further k-points of its own for the field's response): 21 s on 16 vCPUs (AMD EPYC).", "r²SCAN+rVV10 single point with band energies, 2 runs (9 atoms, 30 k-points): 12 s (bands at 105 k-points) and 15 s (bands at 196 k-points) on 16 vCPUs (AMD EPYC).", "r²SCAN+rVV10 single point with band energies, 5 runs (9 atoms, 30 k-points): from 7 s (bands at 15 k-points) to 14 s (bands at 16 k-points) on 4 vCPUs, summing to 50 s.", "Together these used 35 vCPU-minutes."]}}